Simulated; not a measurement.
{"formula": "Ca4Zn3Sn", "space_group": "R-3m", "property": "plasma frequency and Fermi velocity", "method": {"name": "r²SCAN", "program": "The DFT code and BoltzTraP2 26.3.1", "known_error": "In our tests on 28 metals, its plasma frequencies missed the measured ones by 13% in the median and were mostly too high, most of all in the magnets Fe and FeSn, at 1.7 and 2.6 times the measured."}, "notes": ["BoltzTraP2 interpolated the bands from 728 irreducible k-points. The sums over the Fermi surface are at 300 K, without spin–orbit coupling. The plasma frequency is Drude's, unscreened. All electrons are taken to have one mean free path λ, which isn't calculated. Correlations that make electrons heavier are left out."], "structure": {"cell": {"a": 5.227, "c": 25.782}, "sites": [["Ca", "6c", 0, 0, 0.1227], ["Ca", "6c", 0, 0, 0.3735], ["Zn", "3a", 0, 0, 0], ["Zn", "6c", 0, 0, 0.2538], ["Sn", "3b", 0, 0, 0.5]], "relaxed_in": "r²SCAN", "starting_structure": "a calculated one from the Alexandria database"}, "values": {"plasma_frequency_eV": 4.89, "rms_fermi_velocity_1e5_m_per_s": 6.25, "resistivity_times_mean_free_path_1e-16_ohm_m2": 13.5, "lowest_plasma_frequency_eV": 4.87, "highest_plasma_frequency_eV": 4.9, "resistivity_times_mean_free_path_along_best_axis_1e-16_ohm_m2": 13.4, "resistivity_times_mean_free_path_along_worst_axis_1e-16_ohm_m2": 13.7}, "ground_state": {"method": "r²SCAN", "program": "dft", "energy_above_hull_meV_per_atom": 97, "magnetic_order": "none"}, "notes_on_the_results": {"notes": ["The plasma frequency is 4.90 eV in the ab plane and 4.87 along c, with a root mean square of 4.89. On their own k-mesh, these sums have 0.60 states per eV and atom at the Fermi level.", "The resistivity times λ is 13.4 × 10⁻¹⁶ Ω m² in the ab plane and 13.7 along c, with a harmonic mean of 13.5."]}, "run_times": {"this_property": ["r²SCAN single point with band energies (8 atoms, 256 k-points, bands at 48 k-points): 17 s on 4 vCPUs (AMD EPYC).", "r²SCAN single point with band energies, 6 runs (8 atoms, 256 k-points): from 8 s (bands at 132 k-points) to 17 s (bands at 728 k-points) on 16 vCPUs, summing to 71 s.", "BoltzTraP2, band interpolation and Boltzmann transport, 4 runs (8 atoms, 5 bands): from 6 s (48 irreducible k-points) to 9 s (728 irreducible k-points) on 4 vCPUs (AMD EPYC), summing to 31 s.", "Together these used 22 vCPU-minutes."]}}